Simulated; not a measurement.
{"material": "amorphous ErYO₃ on GaN", "family": "amorphous insulators on GaN and silicon carbide", "design": {"channel": "GaN", "host": "Y", "guest": "Er", "share": 0.5, "nitrogen": 0}, "what": "one periodic stack of amorphous ErYO₃ and GaN(0001), with two interfaces", "formula": "Er21Ga120Y21H18N120O72", "method": "Quenched from the melt with the learned potential PET-MAD, and partly relaxed in r²SCAN (our DFT code) with the channel's inner planes held. The barriers use this stack's line-up, HSE06 edges for the channel, and dielectric-dependent PBE0 edges for the vibrating glass. The channel is two mirrored halves, whose backs are capped with hydrogen and face each other across a gap.", "check_against_measurements": {"summary": "Barriers for holes were compared with 18 photoemission values from three groups, mostly of simple oxides on GaN. A change of insulator within one group's values was 0.63 eV off, against 1.03 eV for predicting no change, but among the metal oxides alone it was hardly better than predicting no change. Barriers for electrons failed the same check (1.6 eV off, no better than no change), and oxynitrides, the interface's own dipole and the other properties are unchecked.", "properties": {"barrier for holes": {"bar": "missed, with an error in a change of 0.63 eV, where 0.5 was allowed and predicting no change gives 1.03", "least_change_taken_as_resolved": "0.65 eV"}}, "failed": {"barrier for electrons": "an error in a change of 1.63 eV, against a bar of 0.50 and 1.60 for predicting no change"}}, "known_limit": "Against 12 measured cases on GaN and SiC, ten of this method's conduction edges were within about 0.8 eV, as often high as low. MgO's was about 3 eV too low, and that of an oxide of Al and Ti 1.5 eV too high. So a change in the barrier for electrons between insulators was no better than predicting none. Where our DFT code holds a lanthanide's 4f shell in the core, it uses pslibrary's PAW files with an added f projector. That projector was set by agreement with VASP, so a repeat in VASP isn't wholly independent.", "caveats": ["The learned potential treated Er as Y. DFT has Er with its 4f shell in the core, so the edges leave out any 4f levels.", "By our own rule, a cell is partly crystallised if its cations' strongest Bragg peak is over half a perfect crystal's. Glassy ones have 0.15 to 0.4 of it, and some lie between.", "The hybrid's gaps of these glasses can miss those of real films by about 2 eV either way. Silica's is 9.9 eV against a measured 8.9 (Afanas'ev and Stesmans, 2000), and MgO's barriers on GaN are 2.3 eV for holes and 0.1 for electrons, against a measured 1.2 and 2.8 (Supardan and colleagues, 2019)."], "quench_ps": 13.8, "partly_crystallised": false, "strongest_bragg_peak_of_the_cations": 0.242, "barriers_ev": {"electrons": 1.201, "holes": 1.066}, "r2scan_gap_at_one_k_point_ev": 2.382, "largest_force_left_ev_angstrom": 0.073, "structure_from_learned_potential": {"lattice_angstrom": [[9.567, 5.524, 0.0], [-9.567, 5.524, 0.0], [0.0, 0.0, 48.706]], "sites_fractional": [["Ga", 0.0015, 0.5041, 0.5762], ["Ga", 0.1676, 0.8357, 0.5745], ["Ga", 0.002, 0.0005, 0.5762], ["Ga", 0.1652, 0.3321, 0.5673], ["Ga", 0.3313, 0.671, 0.5761], ["Ga", 0.3383, 0.1689, 0.5752], ["Ga", 0.5031, 0.497, 0.5782], ["Ga", 0.6627, 0.8307, 0.5777], ["Ga", 0.5014, 0.0047, 0.5789], ["Ga", 0.6744, 0.3359, 0.5768], ["Ga", 0.8354, 0.668, 0.5784], ["Ga", 0.8321, 0.1655, 0.5745], ["N", 0.1666, 0.6674, 0.5621], ["N", 0.3362, 0.0022, 0.5624], ["N", 0.1685, 0.1665, 0.562], ["N", 0.3355, 0.5011, 0.5641], ["N", 0.4999, 0.8355, 0.5638], ["N", 0.5054, 0.3357, 0.5631], ["N", 0.6658, 0.6651, 0.5643], ["N", 0.8326, 0.9967, 0.5632], ["N", 0.6664, 0.1663, 0.5627], ["N", 0.8361, 0.5041, 0.5628], ["N", 0.998, 0.8338, 0.5627], ["N", 0.9999, 0.3358, 0.5619], ["Ga", 0.1664, 0.6666, 0.5225], ["Ga", 0.3346, 0.0001, 0.5228], ["Ga", 0.1668, 0.1639, 0.5215], ["Ga", 0.3366, 0.5028, 0.5223], ["Ga", 0.5009, 0.835, 0.5235], ["Ga", 0.5015, 0.3341, 0.5232], ["Ga", 0.6674, 0.6669, 0.5238], ["Ga", 0.8328, 0.9986, 0.5231], ["Ga", 0.6652, 0.1662, 0.523], ["Ga", 0.8331, 0.5009, 0.5232], ["Ga", 0.9989, 0.8324, 0.5229], ["Ga", 0.9976, 0.3339, 0.5215], ["N", 0.0, 0.5, 0.5096], ["N", 0.1667, 0.8333, 0.5096], ["N", 0.0, 0.0, 0.5096], ["N", 0.1667, 0.3333, 0.5096], ["N", 0.3333, 0.6667, 0.5096], ["N", 0.3333, 0.1667, 0.5096], ["N", 0.5, 0.5, 0.5096], ["N", 0.6667, 0.8333, 0.5096], ["N", 0.5, 0.0, 0.5096], ["N", 0.6667, 0.3333, 0.5096], ["N", 0.8333, 0.6667, 0.5096], ["N", 0.8333, 0.1667, 0.5096], ["Ga", 0.0, 0.5, 0.4694], ["Ga", 0.1667, 0.8333, 0.4694], ["Ga", 0.0, 0.0, 0.4694], ["Ga", 0.1667, 0.3333, 0.4694], ["Ga", 0.3333, 0.6667, 0.4694], ["Ga", 0.3333, 0.1667, 0.4694], ["Ga", 0.5, 0.5, 0.4694], ["Ga", 0.6667, 0.8333, 0.4694], ["Ga", 0.5, 0.0, 0.4694], ["Ga", 0.6667, 0.3333, 0.4694], ["Ga", 0.8333, 0.6667, 0.4694], ["Ga", 0.8333, 0.1667, 0.4694], ["N", 0.1667, 0.6667, 0.4563], ["N", 0.3333, 1.0, 0.4563], ["N", 0.1667, 0.1667, 0.4563], ["N", 0.3333, 0.5, 0.4563], ["N", 0.5, 0.8333, 0.4563], ["N", 0.5, 0.3333, 0.4563], ["N", 0.6667, 0.6667, 0.4563], ["N", 0.8333, 1.0, 0.4563], ["N", 0.6667, 0.1667, 0.4563], ["N", 0.8333, 0.5, 0.4563], ["N", 0.0, 0.8333, 0.4563], ["N", 1.0, 0.3333, 0.4563], ["Ga", 0.1667, 0.6667, 0.4161], ["Ga", 0.3333, 1.0, 0.4161], ["Ga", 0.1667, 0.1667, 0.4161], ["Ga", 0.3333, 0.5, 0.4161], ["Ga", 0.5, 0.8333, 0.4161], ["Ga", 0.5, 0.3333, 0.4161], ["Ga", 0.6667, 0.6667, 0.4161], ["Ga", 0.8333, 1.0, 0.4161], ["Ga", 0.6667, 0.1667, 0.4161], ["Ga", 0.8333, 0.5, 0.4161], ["Ga", 0.0, 0.8333, 0.4161], ["Ga", 1.0, 0.3333, 0.4161], ["N", 0.0, 0.5, 0.403], ["N", 0.1667, 0.8333, 0.403], ["N", 0.0, 0.0, 0.403], ["N", 0.1667, 0.3333, 0.403], ["N", 0.3333, 0.6667, 0.403], ["N", 0.3333, 0.1667, 0.403], ["N", 0.5, 0.5, 0.403], ["N", 0.6667, 0.8333, 0.403], ["N", 0.5, 0.0, 0.403], ["N", 0.6667, 0.3333, 0.403], ["N", 0.8333, 0.6667, 0.403], ["N", 0.8333, 0.1667, 0.403], ["Ga", 0.0, 0.5, 0.3628], ["Ga", 0.1667, 0.8333, 0.3628], ["Ga", 0.0, 0.0, 0.3628], ["Ga", 0.1667, 0.3333, 0.3628], ["Ga", 0.3333, 0.6667, 0.3628], ["Ga", 0.3333, 0.1667, 0.3628], ["Ga", 0.5, 0.5, 0.3628], ["Ga", 0.6667, 0.8333, 0.3628], ["Ga", 0.5, 0.0, 0.3628], ["Ga", 0.6667, 0.3333, 0.3628], ["Ga", 0.8333, 0.6667, 0.3628], ["Ga", 0.8333, 0.1667, 0.3628], ["N", 0.1667, 0.6667, 0.3496], ["N", 0.3333, 1.0, 0.3496], ["N", 0.1667, 0.1667, 0.3496], ["N", 0.3333, 0.5, 0.3496], ["N", 0.5, 0.8333, 0.3496], ["N", 0.5, 0.3333, 0.3496], ["N", 0.6667, 0.6667, 0.3496], ["N", 0.8333, 1.0, 0.3496], ["N", 0.6667, 0.1667, 0.3496], ["N", 0.8333, 0.5, 0.3496], ["N", 0.0, 0.8333, 0.3496], ["N", 1.0, 0.3333, 0.3496], ["H", 0.3333, 1.0, 0.3287], ["H", 0.1667, 0.1667, 0.3287], ["H", 0.3333, 0.5, 0.3287], ["H", 0.5, 0.8333, 0.3287], ["H", 0.6667, 0.6667, 0.3287], ["H", 0.6667, 0.1667, 0.3287], ["H", 0.8333, 0.5, 0.3287], ["H", 0.0, 0.8333, 0.3287], ["H", 1.0, 0.3333, 0.3287], ["Ga", 0.0007, 0.5013, 0.0067], ["Ga", 0.1661, 0.8358, 0.9987], ["Ga", 0.004, 0.0036, 0.9992], ["Ga", 0.1656, 0.3341, 0.9992], ["Ga", 0.3365, 0.6679, 0.0003], ["Ga", 0.335, 0.1725, 0.9977], ["Ga", 0.501, 0.5026, 1.0], ["Ga", 0.6675, 0.8347, 0.0069], ["Ga", 0.5001, 0.0047, 0.9988], ["Ga", 0.6667, 0.3358, 0.9973], ["Ga", 0.8375, 0.6748, 0.9998], ["Ga", 0.8299, 0.166, 0.9988], ["N", 0.1688, 0.6692, 0.0133], ["N", 0.3327, 0.0026, 0.0123], ["N", 0.1674, 0.17, 0.0131], ["N", 0.3327, 0.5002, 0.0134], ["N", 0.5012, 0.8377, 0.0136], ["N", 0.5042, 0.3373, 0.0128], ["N", 0.6688, 0.6686, 0.0144], ["N", 0.8353, 0.0027, 0.0133], ["N", 0.6667, 0.1705, 0.0125], ["N", 0.8334, 0.5034, 0.0126], ["N", 0.003, 0.8377, 0.0135], ["N", 0.9967, 0.3318, 0.0134], ["Ga", 0.1684, 0.6689, 0.0538], ["Ga", 0.3332, 0.0011, 0.0524], ["Ga", 0.1677, 0.1672, 0.0527], ["Ga", 0.3331, 0.4994, 0.0531], ["Ga", 0.4989, 0.8345, 0.054], ["Ga", 0.5003, 0.333, 0.0525], ["Ga", 0.6666, 0.6652, 0.0542], ["Ga", 0.8357, 0.0021, 0.0538], ["Ga", 0.6666, 0.1675, 0.0525], ["Ga", 0.831, 0.4996, 0.0534], ["Ga", 0.0009, 0.8343, 0.0531], ["Ga", 0.9999, 0.3315, 0.0538], ["N", 0.0, 0.5, 0.0665], ["N", 0.1667, 0.8333, 0.0665], ["N", 0.0, 0.0, 0.0665], ["N", 0.1667, 0.3333, 0.0665], ["N", 0.3333, 0.6667, 0.0665], ["N", 0.3333, 0.1667, 0.0665], ["N", 0.5, 0.5, 0.0665], ["N", 0.6667, 0.8333, 0.0665], ["N", 0.5, 0.0, 0.0665], ["N", 0.6667, 0.3333, 0.0665], ["N", 0.8333, 0.6667, 0.0665], ["N", 0.8333, 0.1667, 0.0665], ["Ga", 0.0, 0.5, 0.1066], ["Ga", 0.1667, 0.8333, 0.1066], ["Ga", 0.0, 0.0, 0.1066], ["Ga", 0.1667, 0.3333, 0.1066], ["Ga", 0.3333, 0.6667, 0.1066], ["Ga", 0.3333, 0.1667, 0.1066], ["Ga", 0.5, 0.5, 0.1066], ["Ga", 0.6667, 0.8333, 0.1066], ["Ga", 0.5, 0.0, 0.1066], ["Ga", 0.6667, 0.3333, 0.1066], ["Ga", 0.8333, 0.6667, 0.1066], ["Ga", 0.8333, 0.1667, 0.1066], ["N", 0.1667, 0.6667, 0.1198], ["N", 0.3333, 1.0, 0.1198], ["N", 0.1667, 0.1667, 0.1198], ["N", 0.3333, 0.5, 0.1198], ["N", 0.5, 0.8333, 0.1198], ["N", 0.5, 0.3333, 0.1198], ["N", 0.6667, 0.6667, 0.1198], ["N", 0.8333, 1.0, 0.1198], ["N", 0.6667, 0.1667, 0.1198], ["N", 0.8333, 0.5, 0.1198], ["N", 0.0, 0.8333, 0.1198], ["N", 1.0, 0.3333, 0.1198], ["Ga", 0.1667, 0.6667, 0.16], ["Ga", 0.3333, 1.0, 0.16], ["Ga", 0.1667, 0.1667, 0.16], ["Ga", 0.3333, 0.5, 0.16], ["Ga", 0.5, 0.8333, 0.16], ["Ga", 0.5, 0.3333, 0.16], ["Ga", 0.6667, 0.6667, 0.16], ["Ga", 0.8333, 1.0, 0.16], ["Ga", 0.6667, 0.1667, 0.16], ["Ga", 0.8333, 0.5, 0.16], ["Ga", 0.0, 0.8333, 0.16], ["Ga", 1.0, 0.3333, 0.16], ["N", 0.0, 0.5, 0.1731], ["N", 0.1667, 0.8333, 0.1731], ["N", 0.0, 0.0, 0.1731], ["N", 0.1667, 0.3333, 0.1731], ["N", 0.3333, 0.6667, 0.1731], ["N", 0.3333, 0.1667, 0.1731], ["N", 0.5, 0.5, 0.1731], ["N", 0.6667, 0.8333, 0.1731], ["N", 0.5, 0.0, 0.1731], ["N", 0.6667, 0.3333, 0.1731], ["N", 0.8333, 0.6667, 0.1731], ["N", 0.8333, 0.1667, 0.1731], ["Ga", 0.0, 0.5, 0.2133], ["Ga", 0.1667, 0.8333, 0.2133], ["Ga", 0.0, 0.0, 0.2133], ["Ga", 0.1667, 0.3333, 0.2133], ["Ga", 0.3333, 0.6667, 0.2133], ["Ga", 0.3333, 0.1667, 0.2133], ["Ga", 0.5, 0.5, 0.2133], ["Ga", 0.6667, 0.8333, 0.2133], ["Ga", 0.5, 0.0, 0.2133], ["Ga", 0.6667, 0.3333, 0.2133], ["Ga", 0.8333, 0.6667, 0.2133], ["Ga", 0.8333, 0.1667, 0.2133], ["N", 0.1667, 0.6667, 0.2264], ["N", 0.3333, 1.0, 0.2264], ["N", 0.1667, 0.1667, 0.2264], ["N", 0.3333, 0.5, 0.2264], ["N", 0.5, 0.8333, 0.2264], ["N", 0.5, 0.3333, 0.2264], ["N", 0.6667, 0.6667, 0.2264], ["N", 0.8333, 1.0, 0.2264], ["N", 0.6667, 0.1667, 0.2264], ["N", 0.8333, 0.5, 0.2264], ["N", 0.0, 0.8333, 0.2264], ["N", 1.0, 0.3333, 0.2264], ["H", 0.3333, 1.0, 0.2474], ["H", 0.1667, 0.1667, 0.2474], ["H", 0.3333, 0.5, 0.2474], ["H", 0.5, 0.8333, 0.2474], ["H", 0.6667, 0.6667, 0.2474], ["H", 0.6667, 0.1667, 0.2474], ["H", 0.8333, 0.5, 0.2474], ["H", 0.0, 0.8333, 0.2474], ["H", 1.0, 0.3333, 0.2474], ["O", 0.558, 0.3483, 0.7839], ["O", 0.3923, 0.8757, 0.8461], ["Er", 0.3079, 0.9601, 0.6992], ["O", 0.6822, 0.3476, 0.9593], ["O", 0.4858, 0.7231, 0.7545], ["Er", 0.4079, 0.2421, 0.8216], ["O", 0.2661, 0.6244, 0.9096], ["Er", 0.4686, 0.5073, 0.7695], ["O", 0.2649, 0.1839, 0.7572], ["O", 0.1816, 0.2875, 0.9087], ["O", 0.9252, 0.5046, 0.673], ["O", 0.1114, 0.3927, 0.6575], ["O", 0.282, 0.8965, 0.7447], ["O", 0.6943, 0.3364, 0.6139], ["Er", 0.6779, 0.0961, 0.6987], ["O", 0.8216, 0.1518, 0.9616], ["O", 0.852, 0.1722, 0.6114], ["O", 0.8391, 0.671, 0.6167], ["O", 0.6176, 0.4754, 0.6684], ["O", 0.0408, 0.8338, 0.7914], ["Er", 0.1184, 0.9543, 0.7541], ["O", 0.7307, 0.9604, 0.8069], ["Y", 0.33, 0.8328, 0.9378], ["O", 0.2074, 0.992, 0.8482], ["O", 0.2424, 0.9956, 0.9091], ["Y", 0.1874, 0.0121, 0.6371], ["Er", 0.0057, 0.8497, 0.9349], ["O", 0.0967, 0.2692, 0.8529], ["Er", 0.8158, 0.7919, 0.8753], ["Er", 0.1192, 0.1029, 0.8719], ["O", 0.5004, 0.0035, 0.9614], ["Y", 0.1992, 0.8435, 0.8194], ["O", 0.3839, 0.044, 0.8019], ["O", 0.3608, 0.2397, 0.8679], ["O", 0.6611, 0.8263, 0.6159], ["Er", 0.6695, 0.66, 0.6434], ["O", 0.6146, 0.4028, 0.8432], ["Y", 0.0139, 0.6669, 0.6389], ["O", 0.9566, 0.9789, 0.9046], ["O", 0.9363, 0.9987, 0.7587], ["O", 0.5685, 0.2363, 0.9025], ["Er", 0.5542, 0.9939, 0.8143], ["Y", 0.8702, 0.8609, 0.8081], ["O", 0.2401, 0.6029, 0.7153], ["O", 0.001, 0.0076, 0.9619], ["Y", 0.3964, 0.0401, 0.8766], ["Y", 0.8588, 0.3197, 0.6401], ["O", 0.8506, 0.8562, 0.666], ["Er", 0.3298, 0.5024, 0.939], ["Er", 0.5215, 0.2893, 0.6408], ["O", 0.8306, 0.3051, 0.7175], ["O", 0.7094, 0.9201, 0.7165], ["Er", 0.3193, 0.2605, 0.7102], ["Y", 0.4757, 0.1407, 0.7606], ["Er", 0.053, 0.4117, 0.698], ["Y", 0.0993, 0.4155, 0.8837], ["O", 0.5158, 0.5342, 0.9634], ["Y", 0.4267, 0.7501, 0.877], ["Y", 0.0934, 0.2414, 0.761], ["Y", 0.4655, 0.6872, 0.7067], ["Er", 0.9265, 0.004, 0.7012], ["Er", 0.7503, 0.3325, 0.8709], ["O", 0.9523, 0.409, 0.8511], ["Y", 0.8423, 0.0018, 0.6348], ["O", 0.4587, 0.6524, 0.6622], ["O", 0.8513, 0.123, 0.6723], ["Y", 0.9904, 0.1634, 0.9354], ["O", 0.1621, 0.8372, 0.6115], ["O", 0.3153, 0.6584, 0.6138], ["O", 0.6628, 0.241, 0.668], ["O", 0.1168, 0.9848, 0.7099], ["O", 0.3248, 0.1576, 0.6702], ["O", 0.5953, 0.7069, 0.8717], ["Er", 0.6664, 0.1664, 0.9347], ["O", 0.9221, 0.9846, 0.8463], ["O", 0.4817, 0.1828, 0.7171], ["O", 0.1535, 0.8179, 0.9614], ["O", 0.4954, 0.0062, 0.6163], ["O", 0.8423, 0.6978, 0.837], ["O", 0.0994, 0.2456, 0.7152], ["O", 0.4909, 0.4836, 0.6166], ["O", 0.3779, 0.4182, 0.8153], ["O", 0.4526, 0.4802, 0.7234], ["O", 0.1477, 0.3449, 0.9623], ["O", 0.348, 0.68, 0.9635], ["Y", 0.8896, 0.166, 0.8339], ["O", 0.9999, 0.5028, 0.6137], ["Er", 0.273, 0.6821, 0.7584], ["Y", 0.7371, 0.5244, 0.8088], ["O", 0.3386, 0.1776, 0.6126], ["O", 0.8412, 0.6687, 0.9074], ["O", 0.6719, 0.1534, 0.8438], ["O", 0.5997, 0.0427, 0.7679], ["O", 0.0231, 0.0224, 0.6139], ["Y", 0.404, 0.8366, 0.6431], ["Er", 0.6777, 0.5268, 0.9372], ["Er", 0.1926, 0.4584, 0.817], ["O", 0.0075, 0.2669, 0.7985], ["O", 0.2114, 0.8396, 0.6621], ["O", 0.299, 0.5415, 0.8581], ["O", 0.247, 0.4656, 0.7705], ["O", 0.4728, 0.9064, 0.6874], ["O", 0.6889, 0.6668, 0.7864], ["Er", 0.7292, 0.4101, 0.6964], ["O", 0.481, 0.4633, 0.9105], ["Y", 0.4614, 0.4747, 0.8651], ["O", 0.4803, 0.9352, 0.9037], ["Y", 0.3629, 0.2296, 0.9198], ["Y", 0.3055, 0.4902, 0.6362], ["Y", 0.6933, 0.9125, 0.7613], ["O", 0.8365, 0.6902, 0.963], ["O", 0.8691, 0.2689, 0.9048], ["O", 0.3433, 0.2017, 0.9615], ["O", 0.2133, 0.6641, 0.8017]]}, "structure_after_r2scan": {"lattice_angstrom": [[9.567, 5.524, 0.0], [-9.567, 5.524, 0.0], [0.0, 0.0, 48.706]], "sites_fractional": [["Ga", 0.0003, 0.5026, 0.5766], ["Ga", 0.1674, 0.8335, 0.5754], ["Ga", 0.0027, 0.9989, 0.5767], ["Ga", 0.1646, 0.3303, 0.5676], ["Ga", 0.3307, 0.6664, 0.5769], ["Ga", 0.3396, 0.1663, 0.5753], ["Ga", 0.5027, 0.4951, 0.5783], ["Ga", 0.663, 0.8297, 0.5778], ["Ga", 0.4994, 0.9993, 0.579], ["Ga", 0.6715, 0.3329, 0.5768], ["Ga", 0.8334, 0.666, 0.5787], ["Ga", 0.8316, 0.1638, 0.5746], ["N", 0.1667, 0.6655, 0.5626], ["N", 0.3354, 0.9989, 0.5625], ["N", 0.169, 0.1649, 0.5624], ["N", 0.3356, 0.4986, 0.5639], ["N", 0.4988, 0.8314, 0.5639], ["N", 0.5045, 0.3342, 0.563], ["N", 0.6651, 0.6637, 0.5644], ["N", 0.8336, 0.9959, 0.5634], ["N", 0.665, 0.1635, 0.563], ["N", 0.8345, 0.5021, 0.5631], ["N", 0.9979, 0.8319, 0.5631], ["N", 0.9993, 0.3346, 0.5622], ["Ga", 0.1666, 0.6667, 0.5229], ["Ga", 0.3344, 0.9993, 0.523], ["Ga", 0.1669, 0.1637, 0.5218], ["Ga", 0.3367, 0.5027, 0.5225], ["Ga", 0.5005, 0.8343, 0.5237], ["Ga", 0.5014, 0.3341, 0.5232], ["Ga", 0.6673, 0.6666, 0.5239], ["Ga", 0.8329, 0.9984, 0.5233], ["Ga", 0.6649, 0.1658, 0.5232], ["Ga", 0.833, 0.5008, 0.5234], ["Ga", 0.999, 0.8321, 0.5233], ["Ga", 0.9976, 0.334, 0.5218], ["N", 0.0, 0.5, 0.5096], ["N", 0.1667, 0.8333, 0.5096], ["N", 0.0, 0.0, 0.5096], ["N", 0.1667, 0.3333, 0.5096], ["N", 0.3333, 0.6667, 0.5096], ["N", 0.3333, 0.1667, 0.5096], ["N", 0.5, 0.5, 0.5096], ["N", 0.6667, 0.8333, 0.5096], ["N", 0.5, 0.0, 0.5096], ["N", 0.6667, 0.3333, 0.5096], ["N", 0.8333, 0.6667, 0.5096], ["N", 0.8333, 0.1667, 0.5096], ["Ga", 0.0, 0.5, 0.4694], ["Ga", 0.1667, 0.8333, 0.4694], ["Ga", 0.0, 0.0, 0.4694], ["Ga", 0.1667, 0.3333, 0.4694], ["Ga", 0.3333, 0.6667, 0.4694], ["Ga", 0.3333, 0.1667, 0.4694], ["Ga", 0.5, 0.5, 0.4694], ["Ga", 0.6667, 0.8333, 0.4694], ["Ga", 0.5, 0.0, 0.4694], ["Ga", 0.6667, 0.3333, 0.4694], ["Ga", 0.8333, 0.6667, 0.4694], ["Ga", 0.8333, 0.1667, 0.4694], ["N", 0.1667, 0.6667, 0.4563], ["N", 0.3333, 1.0, 0.4563], ["N", 0.1667, 0.1667, 0.4563], ["N", 0.3333, 0.5, 0.4563], ["N", 0.5, 0.8333, 0.4563], ["N", 0.5, 0.3333, 0.4563], ["N", 0.6667, 0.6667, 0.4563], ["N", 0.8333, 1.0, 0.4563], ["N", 0.6667, 0.1667, 0.4563], ["N", 0.8333, 0.5, 0.4563], ["N", 0.0, 0.8333, 0.4563], ["N", 1.0, 0.3333, 0.4563], ["Ga", 0.1667, 0.6667, 0.4161], ["Ga", 0.3333, 1.0, 0.4161], ["Ga", 0.1667, 0.1667, 0.4161], ["Ga", 0.3333, 0.5, 0.4161], ["Ga", 0.5, 0.8333, 0.4161], ["Ga", 0.5, 0.3333, 0.4161], ["Ga", 0.6667, 0.6667, 0.4161], ["Ga", 0.8333, 1.0, 0.4161], ["Ga", 0.6667, 0.1667, 0.4161], ["Ga", 0.8333, 0.5, 0.4161], ["Ga", 0.0, 0.8333, 0.4161], ["Ga", 1.0, 0.3333, 0.4161], ["N", 0.0, 0.5, 0.403], ["N", 0.1667, 0.8333, 0.403], ["N", 0.0, 0.0, 0.403], ["N", 0.1667, 0.3333, 0.403], ["N", 0.3333, 0.6667, 0.403], ["N", 0.3333, 0.1667, 0.403], ["N", 0.5, 0.5, 0.403], ["N", 0.6667, 0.8333, 0.403], ["N", 0.5, 0.0, 0.403], ["N", 0.6667, 0.3333, 0.403], ["N", 0.8333, 0.6667, 0.403], ["N", 0.8333, 0.1667, 0.403], ["Ga", 0.0, 0.5, 0.3628], ["Ga", 0.1667, 0.8333, 0.3628], ["Ga", 0.0, 0.0, 0.3628], ["Ga", 0.1667, 0.3333, 0.3628], ["Ga", 0.3333, 0.6667, 0.3628], ["Ga", 0.3333, 0.1667, 0.3628], ["Ga", 0.5, 0.5, 0.3628], ["Ga", 0.6667, 0.8333, 0.3628], ["Ga", 0.5, 0.0, 0.3628], ["Ga", 0.6667, 0.3333, 0.3628], ["Ga", 0.8333, 0.6667, 0.3628], ["Ga", 0.8333, 0.1667, 0.3628], ["N", 0.1667, 0.6667, 0.3496], ["N", 0.3333, 1.0, 0.3496], ["N", 0.1667, 0.1667, 0.3496], ["N", 0.3333, 0.5, 0.3496], ["N", 0.5, 0.8333, 0.3496], ["N", 0.5, 0.3333, 0.3496], ["N", 0.6667, 0.6667, 0.3496], ["N", 0.8333, 1.0, 0.3496], ["N", 0.6667, 0.1667, 0.3496], ["N", 0.8333, 0.5, 0.3496], ["N", 0.0, 0.8333, 0.3496], ["N", 1.0, 0.3333, 0.3496], ["H", 0.3333, 1.0, 0.3287], ["H", 0.1667, 0.1667, 0.3287], ["H", 0.3333, 0.5, 0.3287], ["H", 0.5, 0.8333, 0.3287], ["H", 0.6667, 0.6667, 0.3287], ["H", 0.6667, 0.1667, 0.3287], ["H", 0.8333, 0.5, 0.3287], ["H", 0.0, 0.8333, 0.3287], ["H", 1.0, 0.3333, 0.3287], ["Ga", 0.9994, 0.5001, 0.0063], ["Ga", 0.1621, 0.8324, 0.9986], ["Ga", 0.0013, 0.9998, 0.9989], ["Ga", 0.1623, 0.3301, 0.9989], ["Ga", 0.3335, 0.6632, 0.9998], ["Ga", 0.3331, 0.1708, 0.9976], ["Ga", 0.4985, 0.501, 0.9995], ["Ga", 0.6658, 0.833, 0.0065], ["Ga", 0.4963, 0.0008, 0.998], ["Ga", 0.6647, 0.334, 0.9973], ["Ga", 0.8342, 0.6715, 0.9995], ["Ga", 0.8272, 0.1635, 0.9988], ["N", 0.1676, 0.6675, 0.0133], ["N", 0.3301, 0.0001, 0.0119], ["N", 0.1649, 0.1666, 0.0128], ["N", 0.3297, 0.4963, 0.0133], ["N", 0.4984, 0.8345, 0.013], ["N", 0.5024, 0.3361, 0.0126], ["N", 0.6661, 0.6667, 0.0141], ["N", 0.8338, 0.0009, 0.0132], ["N", 0.6631, 0.1674, 0.0122], ["N", 0.8316, 0.501, 0.0125], ["N", 0.9995, 0.8343, 0.0135], ["N", 0.9947, 0.3301, 0.0131], ["Ga", 0.1682, 0.6687, 0.0537], ["Ga", 0.3328, 0.0008, 0.0521], ["Ga", 0.1673, 0.1667, 0.0526], ["Ga", 0.3328, 0.4989, 0.0529], ["Ga", 0.4985, 0.8342, 0.0536], ["Ga", 0.5, 0.3331, 0.0524], ["Ga", 0.6663, 0.665, 0.054], ["Ga", 0.8355, 0.0017, 0.0536], ["Ga", 0.6657, 0.167, 0.0523], ["Ga", 0.8308, 0.4995, 0.0533], ["Ga", 0.0005, 0.834, 0.053], ["Ga", 0.9998, 0.3314, 0.0536], ["N", 0.0, 0.5, 0.0665], ["N", 0.1667, 0.8333, 0.0665], ["N", 0.0, 0.0, 0.0665], ["N", 0.1667, 0.3333, 0.0665], ["N", 0.3333, 0.6667, 0.0665], ["N", 0.3333, 0.1667, 0.0665], ["N", 0.5, 0.5, 0.0665], ["N", 0.6667, 0.8333, 0.0665], ["N", 0.5, 0.0, 0.0665], ["N", 0.6667, 0.3333, 0.0665], ["N", 0.8333, 0.6667, 0.0665], ["N", 0.8333, 0.1667, 0.0665], ["Ga", 0.0, 0.5, 0.1066], ["Ga", 0.1667, 0.8333, 0.1066], ["Ga", 0.0, 0.0, 0.1066], ["Ga", 0.1667, 0.3333, 0.1066], ["Ga", 0.3333, 0.6667, 0.1066], ["Ga", 0.3333, 0.1667, 0.1066], ["Ga", 0.5, 0.5, 0.1066], ["Ga", 0.6667, 0.8333, 0.1066], ["Ga", 0.5, 0.0, 0.1066], ["Ga", 0.6667, 0.3333, 0.1066], ["Ga", 0.8333, 0.6667, 0.1066], ["Ga", 0.8333, 0.1667, 0.1066], ["N", 0.1667, 0.6667, 0.1198], ["N", 0.3333, 1.0, 0.1198], ["N", 0.1667, 0.1667, 0.1198], ["N", 0.3333, 0.5, 0.1198], ["N", 0.5, 0.8333, 0.1198], ["N", 0.5, 0.3333, 0.1198], ["N", 0.6667, 0.6667, 0.1198], ["N", 0.8333, 1.0, 0.1198], ["N", 0.6667, 0.1667, 0.1198], ["N", 0.8333, 0.5, 0.1198], ["N", 0.0, 0.8333, 0.1198], ["N", 1.0, 0.3333, 0.1198], ["Ga", 0.1667, 0.6667, 0.16], ["Ga", 0.3333, 1.0, 0.16], ["Ga", 0.1667, 0.1667, 0.16], ["Ga", 0.3333, 0.5, 0.16], ["Ga", 0.5, 0.8333, 0.16], ["Ga", 0.5, 0.3333, 0.16], ["Ga", 0.6667, 0.6667, 0.16], ["Ga", 0.8333, 1.0, 0.16], ["Ga", 0.6667, 0.1667, 0.16], ["Ga", 0.8333, 0.5, 0.16], ["Ga", 0.0, 0.8333, 0.16], ["Ga", 1.0, 0.3333, 0.16], ["N", 0.0, 0.5, 0.1731], ["N", 0.1667, 0.8333, 0.1731], ["N", 0.0, 0.0, 0.1731], ["N", 0.1667, 0.3333, 0.1731], ["N", 0.3333, 0.6667, 0.1731], ["N", 0.3333, 0.1667, 0.1731], ["N", 0.5, 0.5, 0.1731], ["N", 0.6667, 0.8333, 0.1731], ["N", 0.5, 0.0, 0.1731], ["N", 0.6667, 0.3333, 0.1731], ["N", 0.8333, 0.6667, 0.1731], ["N", 0.8333, 0.1667, 0.1731], ["Ga", 0.0, 0.5, 0.2133], ["Ga", 0.1667, 0.8333, 0.2133], ["Ga", 0.0, 0.0, 0.2133], ["Ga", 0.1667, 0.3333, 0.2133], ["Ga", 0.3333, 0.6667, 0.2133], ["Ga", 0.3333, 0.1667, 0.2133], ["Ga", 0.5, 0.5, 0.2133], ["Ga", 0.6667, 0.8333, 0.2133], ["Ga", 0.5, 0.0, 0.2133], ["Ga", 0.6667, 0.3333, 0.2133], ["Ga", 0.8333, 0.6667, 0.2133], ["Ga", 0.8333, 0.1667, 0.2133], ["N", 0.1667, 0.6667, 0.2264], ["N", 0.3333, 1.0, 0.2264], ["N", 0.1667, 0.1667, 0.2264], ["N", 0.3333, 0.5, 0.2264], ["N", 0.5, 0.8333, 0.2264], ["N", 0.5, 0.3333, 0.2264], ["N", 0.6667, 0.6667, 0.2264], ["N", 0.8333, 1.0, 0.2264], ["N", 0.6667, 0.1667, 0.2264], ["N", 0.8333, 0.5, 0.2264], ["N", 0.0, 0.8333, 0.2264], ["N", 1.0, 0.3333, 0.2264], ["H", 0.3333, 1.0, 0.2474], ["H", 0.1667, 0.1667, 0.2474], ["H", 0.3333, 0.5, 0.2474], ["H", 0.5, 0.8333, 0.2474], ["H", 0.6667, 0.6667, 0.2474], ["H", 0.6667, 0.1667, 0.2474], ["H", 0.8333, 0.5, 0.2474], ["H", 0.0, 0.8333, 0.2474], ["H", 1.0, 0.3333, 0.2474], ["O", 0.5403, 0.3248, 0.7839], ["O", 0.3727, 0.8468, 0.8452], ["Er", 0.2831, 0.9037, 0.704], ["O", 0.6789, 0.3443, 0.9591], ["O", 0.4676, 0.6892, 0.7525], ["Er", 0.4041, 0.2268, 0.8222], ["O", 0.2486, 0.5916, 0.9092], ["Er", 0.4545, 0.477, 0.7711], ["O", 0.2366, 0.138, 0.7604], ["O", 0.1655, 0.2632, 0.908], ["O", 0.9235, 0.4951, 0.6729], ["O", 0.1041, 0.3797, 0.6578], ["O", 0.236, 0.8358, 0.7469], ["O", 0.6838, 0.3311, 0.614], ["Er", 0.6608, 0.0873, 0.6975], ["O", 0.8144, 0.1452, 0.9617], ["O", 0.8517, 0.1711, 0.6115], ["O", 0.8325, 0.6696, 0.6169], ["O", 0.6321, 0.4899, 0.6687], ["O", 0.0154, 0.8024, 0.7922], ["Er", 0.0882, 0.9181, 0.7545], ["O", 0.7098, 0.9371, 0.8063], ["Y", 0.3157, 0.8148, 0.938], ["O", 0.1647, 0.9341, 0.8523], ["O", 0.2213, 0.9742, 0.9107], ["Y", 0.1936, 0.0179, 0.6383], ["Er", 0.9924, 0.8352, 0.9345], ["O", 0.08, 0.2427, 0.8523], ["Er", 0.798, 0.7727, 0.8755], ["Er", 0.0986, 0.0747, 0.8716], ["O", 0.4927, 0.9934, 0.9604], ["Y", 0.1805, 0.8156, 0.8193], ["O", 0.366, 0.0251, 0.8043], ["O", 0.3388, 0.2067, 0.8663], ["O", 0.6665, 0.828, 0.6159], ["Er", 0.6652, 0.6645, 0.6438], ["O", 0.601, 0.374, 0.8433], ["Y", 0.0053, 0.6654, 0.6394], ["O", 0.9406, 0.96, 0.9046], ["O", 0.9167, 0.9671, 0.7593], ["O", 0.549, 0.2055, 0.9023], ["Er", 0.5334, 0.9679, 0.8149], ["Y", 0.8463, 0.835, 0.8083], ["O", 0.2111, 0.559, 0.7166], ["O", 0.9933, 0.9941, 0.9616], ["Y", 0.3661, 0.0052, 0.8766], ["Y", 0.8452, 0.3157, 0.6392], ["O", 0.837, 0.8531, 0.6669], ["Er", 0.3189, 0.4837, 0.9387], ["Er", 0.5194, 0.3058, 0.6413], ["O", 0.8112, 0.2929, 0.7168], ["O", 0.7146, 0.9437, 0.7185], ["Er", 0.2869, 0.211, 0.7098], ["Y", 0.447, 0.1148, 0.7621], ["Er", 0.0279, 0.375, 0.6974], ["Y", 0.0826, 0.3899, 0.8833], ["O", 0.51, 0.5311, 0.9628], ["Y", 0.4049, 0.7202, 0.8764], ["Y", 0.079, 0.2121, 0.762], ["Y", 0.4255, 0.6148, 0.7081], ["Er", 0.9129, 0.997, 0.702], ["Er", 0.727, 0.2962, 0.871], ["O", 0.9276, 0.3751, 0.8514], ["Y", 0.8444, 0.0039, 0.6354], ["O", 0.4503, 0.6329, 0.6633], ["O", 0.8433, 0.1237, 0.6731], ["Y", 0.9769, 0.1451, 0.9351], ["O", 0.1612, 0.8336, 0.6125], ["O", 0.3124, 0.6426, 0.6144], ["O", 0.65, 0.2433, 0.6683], ["O", 0.111, 0.9725, 0.7099], ["O", 0.3133, 0.2041, 0.6665], ["O", 0.578, 0.6826, 0.8724], ["Er", 0.6611, 0.165, 0.936], ["O", 0.9022, 0.9602, 0.8466], ["O", 0.4263, 0.119, 0.7174], ["O", 0.1409, 0.8057, 0.9615], ["O", 0.4906, 0.987, 0.6162], ["O", 0.8094, 0.6708, 0.8379], ["O", 0.0768, 0.2174, 0.716], ["O", 0.4934, 0.4808, 0.6169], ["O", 0.3668, 0.3953, 0.8155], ["O", 0.4241, 0.4301, 0.7255], ["O", 0.1409, 0.3309, 0.9618], ["O", 0.3357, 0.6619, 0.9628], ["Y", 0.8712, 0.1419, 0.8339], ["O", 0.9919, 0.5011, 0.6141], ["Er", 0.253, 0.6436, 0.7597], ["Y", 0.7265, 0.503, 0.8095], ["O", 0.3477, 0.171, 0.6124], ["O", 0.8247, 0.6568, 0.908], ["O", 0.6526, 0.1244, 0.8437], ["O", 0.5616, 0.0067, 0.7694], ["O", 0.0266, 0.0215, 0.6146], ["Y", 0.3901, 0.8231, 0.6434], ["Er", 0.6657, 0.5174, 0.9375], ["Er", 0.1794, 0.4281, 0.8171], ["O", 0.9925, 0.243, 0.7986], ["O", 0.1999, 0.8357, 0.6632], ["O", 0.2823, 0.5116, 0.8576], ["O", 0.2352, 0.4362, 0.7717], ["O", 0.4602, 0.8958, 0.6867], ["O", 0.6693, 0.6353, 0.7864], ["Er", 0.7362, 0.4147, 0.6951], ["O", 0.4673, 0.4403, 0.9107], ["Y", 0.4479, 0.4512, 0.8654], ["O", 0.4468, 0.8987, 0.9022], ["Y", 0.348, 0.2071, 0.9194], ["Y", 0.2986, 0.471, 0.6375], ["Y", 0.6685, 0.8902, 0.7607], ["O", 0.8262, 0.6789, 0.9627], ["O", 0.8463, 0.2451, 0.905], ["O", 0.344, 0.2009, 0.9615], ["O", 0.1941, 0.6305, 0.8023]]}, "definitions": "The barrier for holes is the channel's valence edge less the insulator's, and that for electrons is the insulator's conduction edge less the channel's. By our own rule, the glass's valence edge passes over one filled level for every 20 anions, which in oxides usually puts it 0.2 to 0.7 eV under the highest, and with nitrogen can put it further. Its conduction edge passes over up to as many empty levels that are spread over fewer than ten atoms.", "run_times": ["r²SCAN and HSE06 on the channel's crystal in our DFT code (4 atoms): 11 s on 16 vCPUs (Intel Xeon).", "melt, quench and vibrations of the glass with PET-MAD, 6 runs (100 atoms): 722 to 1,623 s each on 4 vCPUs (Intel Xeon).", "r²SCAN relaxation of the glass in our DFT code, 6 runs (100 atoms): 269 to 690 s each on 16 vCPUs (Intel Xeon).", "levels of the glass in our DFT code, once with HSE06 and twice with dielectric-dependent PBE0, 6 runs (100 atoms): 216 to 736 s each on 16 vCPUs (AMD EPYC, Intel Xeon).", "melt and quench of the insulator on the channel with PET-MAD, 10 runs (282 atoms): 687 to 2,097 s each on 16 vCPUs (AMD EPYC, Intel Xeon).", "r²SCAN relaxation of the stack in our DFT code, 10 runs (372 atoms): 693 to 1,261 s each on 16 vCPUs (Intel Xeon)."]}